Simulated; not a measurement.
{"formula": "SrSc2Ni9", "space_group": "R-3m", "property": "orbital make-up of the electronic states", "method": {"name": "r²SCAN, with Löwdin's projections of the states", "program": "our DFT code", "known_error": "In our tests on 61 crystals, our DFT code and VASP agreed within 0.05 eV on a centre and 1 point on a share nine times in ten, but another choice of orbitals often changes a share by 10 to 60% of itself, and typically moves a centre by 0.1 eV, or by 0.3 for an early metal's d and 0.7 for a metal's p."}, "notes": ["Our DFT code projects the states on free atoms' orbitals, made orthogonal by Löwdin's method, and our own script averages over energy, so counts and shares are approximate.", "A shell's centre is the mean energy of the middle 80% of its filled states, over all its element's atoms, and its marks are the means around their 10% and 90% points. Its count includes its share of the bonds, so a formally empty shell has one too.", "Energies are from the Fermi level, and states are counted down to −12 eV, or −17 for Sc 3d. A shell may have gaps between its marks, so its centre is a mean and needn't be a level. Weight in a distant band can pull a mark far out, and the centre too.", "Densities of states are of both spins, and are converged to about 5%, except beside narrow peaks and in dips. Those at the Fermi level are averaged over about 0.1 eV, so beside a steep edge they take in its tail.", "The rest of the states lies in shells that aren't named, such as most elements' outer s, or in no orbital, as between the atoms. Most metals' empty p shells aren't projected on, so their neighbours' counts and shares take in part of that weight.", "The empty d shell of Sr is projected on for the shares, and not for the counts.", "The d shells of Sr and Sc are wide enough to take in part of the neighbours' states, so their weight in the filled states and at the Fermi level can be too high."], "caution": "The crystal's structure or ground state is in some doubt; see the notes after the results.", "values": {"filled_shells": {"Sc 3d": {"electrons_per_atom": 1.9, "centre_eV": -2.38, "lower_mark_eV": -4.3, "upper_mark_eV": -0.7}, "Ni 3d": {"electrons_per_atom": 8.9, "centre_eV": -1.96, "lower_mark_eV": -3.4, "upper_mark_eV": -0.6}}, "states_at_the_fermi_level_per_eV_per_atom": 0.76, "mean_states_per_eV_per_atom_in_ranges_from_the_fermi_level": {"−1.5 to 0 eV": 1.8, "−0.3 to 0 eV": 0.76, "0 to 0.3 eV": 0.81, "0 to 1.5 eV": 0.74}, "shares_at_the_fermi_level_percent": {"Ni 3d": 72, "Sc 3d": 9, "Sr 4d": 3, "the rest": 16}, "states_at_the_fermi_level_per_eV_per_atom_of_its_element": {"Sr 4d": 0.29, "Sc 3d": 0.39, "Ni 3d": 0.73}}, "structure": {"cell": {"a": 4.906, "c": 23.543}, "sites": [["Sr", "3a", 0, 0, 0], ["Sc", "6c", 0, 0, 0.1418], ["Ni", "3b", 0, 0, 0.5], ["Ni", "6c", 0, 0, 0.3331], ["Ni", "18h", 0.1647, 0.8353, 0.2479]], "relaxed_in": "r²SCAN", "starting_structure": "a calculated one from the Alexandria database"}, "ground_state": {"method": "r²SCAN", "program": "our DFT code", "energy_above_hull_meV_per_atom": 37, "magnetic_order": "ferromagnetic"}, "notes_on_the_results": {"notes": ["Within 1.5 eV of the Fermi level the density of states, per eV and atom and averaged over about 0.1 eV, is highest (2.74) at −1.00 eV. Within 1.5 eV of the Fermi level it is lowest (0.48) at +0.50 eV.", "The remaining notes are on the crystal's structure and ground state.", "DFT often gives a metal weak moments that the real one lacks, so this one's may not be real."]}, "run_times": {"this_property": ["Our DFT code, r²SCAN single point with density of states, 2 runs (12 atoms, 9×9×9 k-mesh, 16×16×16 k-mesh for the density of states, spin-polarised): 81 s to 1.7 min each on 16 vCPUs (AMD EPYC).", "Of these, the runs added for the analysis of the shells (methods run: r²SCAN) used 27 vCPU-minutes.", "Of these, the runs added for the analysis of the Fermi level (methods run: r²SCAN) used 22 vCPU-minutes.", "A calculation may also rest on runs that weren't added for it."]}}